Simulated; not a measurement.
{"formula": "Cu6Au2Ge", "space_group": "P2/m", "property": "band gap", "method": {"name": "HSE06, without phonons or spin–orbit coupling", "program": "dft", "known_error": "In our tests HSE06 closed several narrow gaps, of up to 0.3 eV, and an optical one of 0.75 eV. A zero can also be false where the real crystal has a lower symmetry."}, "structure": {"cell": {"a": 6.279, "b": 2.714, "c": 7.386, "beta": 102.36}, "sites": [["Cu", "2m", 0.0062, 0, 0.6806], ["Cu", "2m", 0.382, 0, 0.2155], ["Cu", "2n", 0.3112, 0.5, 0.9086], ["Au", "2n", 0.2998, 0.5, 0.5439], ["Ge", "1a", 0, 0, 0]], "relaxed_in": "r²SCAN", "starting_structure": "a calculated one from the Alexandria database"}, "values": {"band_gap_eV": 0.0, "band_gap_with_spin_orbit_eV": null}, "ground_state": {"method": "r²SCAN", "program": "dft", "energy_above_hull_meV_per_atom": 92, "band_gap_eV": 0.0, "band_gap_with_spin_orbit_eV": 0.0, "magnetic_order": "none"}, "notes_on_the_results": {"notes": ["HSE06 with spin–orbit coupling wasn't run, since so plain a metal would have no gap with it either."]}, "run_times": {"this_property": ["HSE06 single point with band energies (9 atoms, 120 k-points, bands at 10 k-points): 18 s on 16 vCPUs (AMD EPYC)."]}}